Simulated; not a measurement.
{"formula": "Sr2BiScO6", "space_group": "Fm-3m", "property": "orbital make-up of the electronic states", "method": {"name": "r²SCAN, with Löwdin's projections of the states", "program": "our DFT code", "known_error": "In our tests on 61 crystals, our DFT code and VASP agreed within 0.05 eV on a centre and 1 point on a share nine times in ten, but another choice of orbitals often changes a share by 10 to 60% of itself, and typically moves a centre by 0.1 eV, or by 0.3 for an early metal's d and 0.7 for a metal's p."}, "notes": ["Our DFT code projects the states on free atoms' orbitals, made orthogonal by Löwdin's method, and our own script averages over energy, so counts and shares are approximate.", "A shell's centre is the mean energy of the middle 80% of its filled states, over all its element's atoms, and its marks are the means around their 10% and 90% points. Its count includes its share of the bonds, so a formally empty shell has one too.", "What a shell has below the lowest energy that is counted, as in the 2s bands of N, O and F, is left out, so its count can be short.", "Energies are from the valence-band top, and states are counted down to −12 eV, or −17 for Bi 6s. A shell may have gaps between its marks, so its centre is a mean and needn't be a level. Weight in a distant band can pull a mark far out, and the centre too.", "The shares of the highest filled and the lowest empty state are means over any states that are degenerate with them. Those within 0.3 eV can differ, since a flatter band nearby can outweigh that state.", "The rest of the states lies in shells that aren't named, such as most elements' outer s, or in no orbital, as between the atoms. Most metals' empty p shells aren't projected on, so their neighbours' counts and shares take in part of that weight.", "The empty d shell of Sr is projected on for the shares, and not for the counts.", "The d shells of Sr and Sc are wide enough to take in part of the neighbours' states, so their weight in the filled states can be too high.", "These states are calculated without spin–orbit coupling, which would split Bi 6p.", "The remaining notes are on the crystal's structure and ground state.", "The gap in r²SCAN is typically 20 to 30% too narrow, by our tests."], "values": {"filled_shells": {"Bi 6s": {"electrons_per_atom": 0.9, "centre_eV": -8.47, "lower_mark_eV": -8.7, "upper_mark_eV": -8.3}, "Bi 6p": {"electrons_per_atom": 1.1, "centre_eV": -4.04, "lower_mark_eV": -4.5, "upper_mark_eV": -2.9}, "Sc 3d": {"electrons_per_atom": 1.3, "centre_eV": -2.56, "lower_mark_eV": -4.4, "upper_mark_eV": -1.3}, "O 2p": {"electrons_per_atom": 5.1, "centre_eV": -1.78, "lower_mark_eV": -4.0, "upper_mark_eV": -0.5}}, "shares_within_0.3_eV_of_the_valence_band_top_percent": {"O 2p": 97, "Sr 4d": 1, "the rest": 1}, "shares_within_0.3_eV_of_the_conduction_band_bottom_percent": {"O 2p": 37, "Bi 6s": 32, "Sc 3d": 19, "the rest": 12}, "shares_of_the_highest_filled_state_percent": {"O 2p": 99, "the rest": 1}, "shares_of_the_lowest_empty_state_percent": {"O 2p": 33, "Bi 6s": 32, "Sc 3d": 24, "the rest": 10}}, "structure": {"cell": {"a": 8.243}, "sites": [["Sr", "8c", 0.25, 0.25, 0.25], ["Bi", "4a", 0, 0, 0], ["Sc", "4b", 0.5, 0.5, 0.5], ["O", "24e", 0.2502, 0, 0]], "relaxed_in": "r²SCAN", "starting_structure": "a calculated one from the Open Quantum Materials Database"}, "ground_state": {"method": "r²SCAN", "program": "our DFT code", "energy_above_hull_meV_per_atom": 47, "magnetic_order": "none"}, "notes_on_the_results": {"notes": ["The remaining notes are on the crystal's structure and ground state.", "The crystal lies 47 meV per atom above another structure of this formula, one from Alexandria in space group P2_1/c."]}, "run_times": {"this_property": ["Our DFT code, r²SCAN single point with density of states, 2 runs (10 atoms, 6×6×6 k-mesh, 12×12×12 k-mesh for the density of states): 4 to 6 s each on 16 vCPUs (AMD EPYC).", "Of these, the runs added for the analysis of the shells (methods run: r²SCAN) used 96 vCPU-seconds.", "Of these, the runs added for the analysis of the band edges (methods run: r²SCAN) used 64 vCPU-seconds.", "A calculation may also rest on runs that weren't added for it."]}}